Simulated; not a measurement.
{"formula": "MnRh3Zn3", "space_group": "R-3m", "property": "magnetic ground state among collinear orders", "method": {"name": "r²SCAN", "program": "dft", "known_error": "On metals of V to Ni other than oxides and halides in our tests, it told rightly whether a magnet has a net moment or is an antiferromagnet in 82 of 96, made strong magnets' net moments 14% too large on average, and gave moments to 13 of 22 that have no magnetic order. Its competing phases and elements may have used any of our builds. Put on one zero, their energies agreed within 0.13 meV per atom in nine of ten, but about one magnetic run in fifty ended in another state."}, "notes": ["The moments are spins alone, and a site's is that within a sphere whose radius is about 0.4 of its atom's shortest bond.", "The polarisation is averaged over about 0.1 eV.", "Moments that are too large can reverse the polarisation's sign, as they do in iron.", "In our tests r²SCAN made most magnetic metals' net moments too large, a few by over half. A weak moment can be several times too large, and even a large one may not be real."], "caution": "Some of these results are doubtful; see the notes after them.", "values": {"magnetic_order": "ferromagnetic", "kind_of_order_is_decided_in_this_method": true, "net_moment_μB_per_formula_unit": 4.26, "magnetisation_T": 0.48, "site_moments_μB": {"Mn": 3.94, "Rh": 0.06}, "spin_polarisation_at_fermi_level_percent": 35, "list_of_orders": [{"order": "parallel spins", "energy_meV_per_magnetic_atom": 0}, {"order": "spins opposed in all of the Mn–Mn pairs at 5.11 Å and 1/3 at 5.14 Å", "energy_meV_per_magnetic_atom": 13.1}, {"order": "spins opposed in half of the Mn–Mn pairs at 5.11 Å and half at 5.14 Å", "energy_meV_per_magnetic_atom": 13.3}, {"order": "spins opposed in none of the Mn–Mn pairs at 5.11 Å and 2/3 at 5.14 Å", "energy_meV_per_magnetic_atom": 31}]}, "structure": {"cell": {"a": 8.414, "c": 5.102}, "sites": [["Mn", "3a", 0, 0, 0], ["Rh", "9d", 0.5, 0, 0.5], ["Zn", "9e", 0.5, 0, 0]], "relaxed_in": "r²SCAN", "starting_structure": "a calculated one from the Alexandria database"}, "ground_state": {"method": "r²SCAN", "program": "dft", "energy_above_hull_meV_per_atom": 66}, "notes_on_the_results": {"notes": ["By their coarse meshes of k-points, the list's energies can be several meV off.", "This is the lowest state found from five collinear starts. The list's distances and energies, per Mn, are from rougher runs with fewer k-points, on the structure relaxed from parallel spins. With the two compared states relaxed and with the full k-points, the best other state of short period lies 13.3 meV per Mn higher. An order that turns over less often, as with two layers up and two down, or unevenly, as with one spin in four, lies closer to parallel spins, at +10.2 meV per Mn with the full k-points, but isn't counted as the best other state. The list leaves out further states, from +88 up."]}}